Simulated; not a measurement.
{"formula": "Al2Ge2O7", "space_group": "C2/c", "property": "point defect", "of": {"defect": "interstitial Al"}, "method": {"name": "HSE06 supercell at one k-point, with the atoms held where r²SCAN left them after a search in PBEsol, and corrected for its size", "program": "VASP 6.6.1, with our DFT code for the band gap and the permittivities, and pydefect 0.10.1 for the correction", "known_error": "This sort of defect wasn't checked systematically, but donors' levels deeper than 0.1 eV were 0.3 eV from measured ones on average, and anion vacancies' 0.5 eV."}, "notes": ["Charges from +3 to +1 were calculated, in a supercell of 88 atoms whose images lie 9.8 Å apart. There, at one mean-value k-point, away from Γ, VASP relaxed nine defect structures with PBEsol, and then, with r²SCAN, the best at each charge that the defect held. A relaxation stops, often at its first step in the second functional, once it is predicted to gain under 4 meV more in the first or 8 meV in the second, and that gain is counted. One that runs out of steps may have up to 50 meV left. The size correction (after Kumagai and Oba) uses a static permittivity of 6.1 to 9.1 by axis.", "Only its likeliest places were calculated, so a lower one may have been missed. Only the nearest neighbours are listed, so longer bonds may be left out.", "The remaining notes are on the crystal's structure and ground state.", "The gap in r²SCAN is typically 20 to 30% too narrow, by our tests."], "caution": "Some of these results are doubtful; see the notes after them.", "structure": {"cell": {"a": 7.159, "b": 7.742, "c": 9.716, "beta": 110.5}, "sites": [["Al", "8f", 0.1706, 0.0769, 0.4788], ["Ge", "8f", 0.2406, 0.2518, 0.7945], ["O", "4e", 0, 0.6657, 0.25], ["O", "8f", 0.1008, 0.0831, 0.1026], ["O", "8f", 0.2111, 0.2723, 0.3714], ["O", "8f", 0.2135, 0.4314, 0.1016]], "relaxed_in": "r²SCAN", "starting_structure": "a measured one from the Crystallography Open Database"}, "values": {"host_band_gap_eV": 5.62, "stable_charges": [3, 1, 0], "further_charges_may_be_stable": true, "transition_levels": [{"charges": "+3/+1", "above_valence_band_eV": 3.49, "below_conduction_band_eV": 2.13}, {"charges": "+1/0", "above_valence_band_eV": 5.52, "below_conduction_band_eV": 0.1, "kind": "shallow donor"}]}, "ground_state": {"method": "r²SCAN", "program": "our DFT code", "energy_above_hull_meV_per_atom": 28, "magnetic_order": "none"}, "notes_on_the_results": {"notes": ["VASP then ran HSE06 on three of the defect's structures and on the perfect cell, with the atoms held. Those are the states that were stable in r²SCAN or might become so, and the hybrid hasn't tested any other charge. The valence-band top is the perfect cell's highest level, moved by r²SCAN's step from its k-point to the true top, and the gap of 5.6 eV is HSE06's by our DFT code.", "As the Fermi level rises through the gap, the defect's charge goes from +3 to +1, then 0. (+3/+1) lies 3.49 eV above the valence-band top and 2.13 eV below the conduction-band bottom. It takes more than one electron at once (negative U), and there the charge +2 lies 0.13 eV higher. (+1/0) is shallow: no supercell had that charge, and a hydrogen-like model with a calculated band mass of 0.4 free-electron masses binds it by roughly 0.1 eV. No negative state was found to be stable in the gap.", "Counting from the valence-band top, the study from r²SCAN's energies, in the same gap, has (+3/+2) at 2.90 eV; (+2/+1) unsettled at 4.02 eV; (+1/0) shallow, about 0.1 eV from the conduction-band bottom by a hydrogen-like model. That study's energy at a charge of +2 isn't plain r²SCAN's, whose self-interaction tends to spread a carrier. The trapped electron's energy is taken from its orbital, as calculated in the same structure without that carrier. Not all of that study's levels are settled.", "At a charge of +3, it has 4 O at 1.73 to 1.86 Å. At a charge of +1, it has 5 O at 1.72 to 2.04 Å, and one O atom has moved 1.2 Å towards it.", "With self-interaction taken out, the study in r²SCAN traps an electron 2.72 eV from the conduction-band bottom, at a charge of +2. Methods can differ by half an eV or more on such a carrier, even on one structure.", "No run was made at a charge of 0, so a deeper state there isn't ruled out. No run was made at a negative charge, since the search stops where PBEsol shows no level of the defect's own for more electrons, so such a state isn't ruled out.", "A shallow level's depth isn't the hybrid's own, since the model takes its mass and permittivity from the study in r²SCAN. HSE06 often makes so wide a gap too narrow, by a few tenths of an eV or, in the widest, by over 2 eV, so levels may lie further from one edge or both than is given, and one just inside the true gap may be missed."]}, "run_times": {"this_property": ["Our DFT code, r²SCAN single point (22 atoms, 45 k-points): 7 s on 4 vCPUs (AMD EPYC 9R45).", "Our DFT code, HSE06 single point with band energies (22 atoms, 30 k-points, bands at 1 k-point): 48 s on 16 vCPUs (AMD EPYC).", "Our DFT code, r²SCAN single point with band energies (22 atoms, 75 k-points, bands at 4 k-points): 14 s on 4 vCPUs (AMD EPYC).", "Our DFT code, r²SCAN DFPT Γ-point phonons, permittivity and Born charges with their ground state (22 atoms, 45 k-points, further k-points of its own for the field's response): 35 s on 16 vCPUs (AMD EPYC).", "pydefect, finite-size charge corrections, 23 runs: 2 to 5 s each on 4 vCPUs, summing to 65 s.", "Its runs, timed or not, include those on the perfect crystal, and the semilocal search for the defect's structures."]}}